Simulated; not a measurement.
{"material": "amorphous Hf₁O₁.₇₁N₀.₁₉ on monolayer MoS₂", "family": "amorphous insulators on monolayer channels", "design": {"channel": "MoS2", "host": "Hf", "guest": null, "share": 0.3, "nitrogen": 0.1}, "what": "one periodic stack of amorphous Hf₁O₁.₇₁N₀.₁₉ and monolayer MoS₂, with two interfaces", "formula": "Hf38Mo12H8N8O68S24", "method": "A stack is periodic, with one perfect trigonal prismatic sheet of 12 formula units between the two faces of a film of the insulator. The film was melted and quenched alone by the learned potential PET-MAD, with every mass set to 25 u, and four hydrogens on each face, which extra anions balance (two H₂O in an oxide). Restraints kept it within 21 Å, the anions apart, and each hydrogen on an anion near its face. That potential, with D3's dispersion, laid the sheet on the film and set the stack's height. Then r²SCAN+rVV10 relaxed its atoms for up to about eight steps at Γ, and r²SCAN at one other k-point lined up the sheet and the film's middle by the potentials at their atoms. The insulator's edges are medians over 6 cells of the glass alone, which PET-MAD quenched and r²SCAN relaxed. They are from PBE0 with 1/ε∞ of exact exchange, in one snapshot of PET-MAD's zero-point and 300 K vibrations. The sheet is cut from the 2H crystal, as r²SCAN+rVV10 relaxes that. Its edges are the free sheet's in HSE06, each moved as spin–orbit coupling moves r²SCAN's. The code is our DFT code, but for the crystal, the spin–orbit shifts and the glass's ε∞, which are VASP's.", "check_against_measurements": {"summary": "This method failed its check, against 20 barriers for holes by photoemission on MoS₂ and WS₂ of one or more layers. A change of insulator was 1.31 eV off (root mean square), where 0.5 was allowed and predicting no change gives 1.28. The values were 1.0 eV off, and the worst, one each of TiO₂ and ZnO, 2.5 eV. Three changes of channel on silica were 0.95 eV off, against 0.57. Six conduction edges by internal photoemission were from 0.4 eV too low to 1.4 eV too high. These figures are from before hydrogen was tethered to the anions in the melt. The channel's gap, which the barrier for electrons subtracts, is unchecked, as are the density, the permittivity and the bonds.", "properties": {}}, "caveats": ["The barriers rest on the dipoles of the film's faces, which the potential and the assumed amount of hydrogen set, and the standard errors leave that out. The potential feels no long-range field, and nothing keeps a film unpolarised. So a stack's barriers are for the film's middle, between faces whose own can differ by 2 eV. An insulator that is grown on a sheet may meet it quite differently, and its screening of the sheet's gap isn't included.", "A stack has a gap if r²SCAN gives it over 0.3 eV at its one k-point. The others are averaged in, and the mean is unsound if they are the majority.", "By our own rule, a cell is partly crystallised if its cations' strongest Bragg peak is over half a perfect crystal's. Glassy ones have 0.15 to 0.4 of it, and some lie between.", "The hybrid's gaps of these glasses can miss those of real films by about 2 eV either way. Silica's is 9.9 eV against a measured 8.9 (Afanas'ev and Stesmans, 2000).", "The quick quench leaves defects in some films, such as molecules of water, or silicon with under four anions."], "against_photoemission": "This very pair wasn't compared. In the check's HfO₂ on multilayer MoS₂, the barrier for holes is 0.19 eV above the median of 2 series of measurements (whose values span 0.2 eV). Nitrogen moves the valence edge, and this design may miss by another amount.", "this_stack": {"electron_barrier_ev": 2.721, "hole_barrier_ev": 0.487, "r2scan_gap_at_one_k_point_ev": 1.407}, "mean_of_all_stacks": {"electron_barrier_ev": 2.334, "hole_barrier_ev": 0.873, "percent_with_a_gap": 100.0}, "partly_crystallised": false, "strongest_bragg_peak_of_the_cations": 0.225, "closest_pair_across_without_hydrogen": {"atoms": "S–Hf", "angstrom": 2.98}, "hydrogens_on_no_anion": 0, "oxygens_with_two_or_more_hydrogens": 0, "quench_ps": 14.4, "structure_from_learned_potential": {"lattice_angstrom": [[11.0, 0.0, 0.0], [-5.5, 9.526, 0.0], [0.0, 0.0, 25.464]], "sites_fractional": [["Mo", 0.1769, 0.6752, 0.0461], ["S", 0.8427, 0.3411, 0.9854], ["S", 0.8455, 0.3426, 0.1069], ["Mo", 0.3446, 0.011, 0.0465], ["S", 0.0112, 0.6749, 0.9845], ["S", 0.011, 0.6757, 0.107], ["Mo", 0.1782, 0.1757, 0.0458], ["S", 0.8449, 0.8419, 0.985], ["S", 0.8449, 0.8424, 0.1067], ["Mo", 0.3463, 0.5093, 0.0454], ["S", 0.0115, 0.1749, 0.9847], ["S", 0.0112, 0.1759, 0.1066], ["Mo", 0.5126, 0.8419, 0.0457], ["S", 0.1804, 0.5114, 0.9843], ["S", 0.1786, 0.5086, 0.1063], ["Mo", 0.512, 0.3428, 0.0464], ["S", 0.1783, 0.0094, 0.9848], ["S", 0.1771, 0.0096, 0.1072], ["Mo", 0.6783, 0.6752, 0.0458], ["S", 0.3456, 0.342, 0.9848], ["S", 0.3444, 0.343, 0.1068], ["Mo", 0.8446, 0.0086, 0.0457], ["S", 0.5128, 0.6758, 0.9843], ["S", 0.5115, 0.6749, 0.1067], ["Mo", 0.6776, 0.1751, 0.0464], ["S", 0.3439, 0.8441, 0.9861], ["S", 0.3451, 0.8422, 0.1063], ["Mo", 0.8446, 0.5089, 0.046], ["S", 0.5124, 0.1771, 0.9857], ["S", 0.512, 0.1767, 0.1077], ["Mo", 0.0117, 0.8423, 0.0458], ["S", 0.6782, 0.5086, 0.985], ["S", 0.6788, 0.5097, 0.1072], ["Mo", 0.0113, 0.3421, 0.0454], ["S", 0.678, 0.0092, 0.9847], ["S", 0.6785, 0.0085, 0.107], ["O", 0.4485, 0.1018, 0.7526], ["O", 0.8335, 0.5415, 0.5048], ["O", 0.6974, 0.0497, 0.3754], ["O", 0.3523, 0.4288, 0.477], ["N", 0.3512, 0.4971, 0.378], ["Hf", 0.3085, 0.7861, 0.5251], ["Hf", 0.5608, 0.0392, 0.5908], ["O", 0.0583, 0.3114, 0.6392], ["O", 0.4163, 0.7225, 0.7418], ["O", 0.986, 0.1275, 0.4121], ["O", 0.7876, 0.0659, 0.4876], ["N", 0.0052, 0.5963, 0.4091], ["N", 0.3472, 0.5066, 0.6054], ["Hf", 0.1615, 0.5075, 0.5979], ["N", 0.257, 0.8556, 0.7181], ["O", 0.5017, 0.8164, 0.3167], ["O", 0.5571, 0.9566, 0.793], ["Hf", 0.4955, 0.9172, 0.3919], ["Hf", 0.8744, 0.2458, 0.6834], ["Hf", 0.254, 0.0477, 0.7151], ["O", 0.3644, 0.9788, 0.5625], ["O", 0.1649, 0.5866, 0.2915], ["N", 0.298, 0.8643, 0.3547], ["O", 0.5674, 0.7774, 0.4287], ["O", 0.1143, 0.1319, 0.7076], ["Hf", 0.6778, 0.5519, 0.7938], ["O", 0.761, 0.832, 0.5712], ["O", 0.8168, 0.0482, 0.7037], ["Hf", 0.8604, 0.7293, 0.5389], ["O", 0.5955, 0.625, 0.5066], ["O", 0.0354, 0.3574, 0.3702], ["Hf", 0.403, 0.1849, 0.4474], ["O", 0.581, 0.3357, 0.7981], ["Hf", 0.7849, 0.6412, 0.6629], ["O", 0.9612, 0.6653, 0.7064], ["O", 0.3319, 0.4656, 0.7148], ["Hf", 0.4865, 0.746, 0.8171], ["O", 0.0665, 0.1289, 0.5226], ["Hf", 0.4502, 0.4343, 0.5522], ["O", 0.878, 0.0296, 0.8089], ["O", 0.0443, 0.3382, 0.475], ["Hf", 0.2426, 0.3024, 0.6643], ["O", 0.7228, 0.6197, 0.3934], ["O", 0.923, 0.6321, 0.3068], ["O", 0.2101, 0.7127, 0.5965], ["O", 0.6293, 0.6933, 0.6696], ["O", 0.3902, 0.7903, 0.8774], ["N", 0.0856, 0.5893, 0.792], ["Hf", 0.8518, 0.2076, 0.4087], ["O", 0.0082, 0.4363, 0.8771], ["O", 0.3927, 0.2523, 0.6917], ["Hf", 0.167, 0.8097, 0.419], ["O", 0.8399, 0.7564, 0.774], ["Hf", 0.1878, 0.3394, 0.4191], ["O", 0.587, 0.6456, 0.829], ["Hf", 0.3124, 0.781, 0.2886], ["O", 0.7909, 0.1014, 0.6036], ["Hf", 0.4651, 0.9322, 0.7181], ["O", 0.7433, 0.2561, 0.7474], ["O", 0.2974, 0.5697, 0.8247], ["O", 0.0327, 0.8794, 0.3913], ["Hf", 0.9959, 0.5066, 0.3377], ["Hf", 0.1251, 0.7602, 0.6563], ["Hf", 0.7385, 0.9064, 0.6409], ["O", 0.846, 0.5483, 0.8193], ["O", 0.2381, 0.188, 0.4138], ["O", 0.1892, 0.97, 0.6404], ["Hf", 0.5909, 0.2861, 0.7085], ["Hf", 0.5687, 0.1462, 0.8209], ["Hf", 0.5165, 0.5629, 0.428], ["O", 0.7807, 0.3563, 0.6543], ["N", 0.5308, 0.8661, 0.6493], ["O", 0.8837, 0.8595, 0.6729], ["Hf", 0.9329, 0.9674, 0.7465], ["O", 0.7561, 0.235, 0.8519], ["Hf", 0.2295, 0.0581, 0.5611], ["Hf", 0.7639, 0.4136, 0.5776], ["O", 0.22, 0.9938, 0.472], ["O", 0.9226, 0.6503, 0.6057], ["Hf", 0.9322, 0.1957, 0.5355], ["O", 0.1107, 0.7276, 0.497], ["O", 0.6653, 0.4974, 0.7172], ["O", 0.5553, 0.3853, 0.4303], ["N", 0.6412, 0.4974, 0.5953], ["O", 0.2799, 0.2438, 0.5962], ["O", 0.8529, 0.8424, 0.4737], ["O", 0.6483, 0.2207, 0.5555], ["O", 0.7837, 0.8293, 0.3002], ["Hf", 0.7612, 0.454, 0.4202], ["O", 0.4975, 0.0861, 0.4241], ["O", 0.0409, 0.8916, 0.5508], ["Hf", 0.1724, 0.6388, 0.8652], ["O", 0.5261, 0.8733, 0.5382], ["Hf", 0.1988, 0.5247, 0.7506], ["O", 0.7932, 0.3561, 0.3608], ["O", 0.2148, 0.5715, 0.5208], ["Hf", 0.4368, 0.6499, 0.6662], ["O", 0.5395, 0.1062, 0.6631], ["Hf", 0.8713, 0.7483, 0.3454], ["Hf", 0.8901, 0.3901, 0.8051], ["Hf", 0.0416, 0.0128, 0.4532], ["O", 0.4213, 0.0472, 0.874], ["O", 0.1862, 0.5877, 0.676], ["O", 0.9591, 0.4036, 0.5612], ["O", 0.1242, 0.7853, 0.8567], ["O", 0.1044, 0.9532, 0.7718], ["O", 0.317, 0.8876, 0.2279], ["Hf", 0.6698, 0.8446, 0.4972], ["Hf", 0.0166, 0.5141, 0.4864], ["O", 0.4092, 0.2366, 0.5222], ["O", 0.8165, 0.332, 0.4611], ["Hf", 0.0229, 0.7401, 0.7857], ["O", 0.3452, 0.8092, 0.4489], ["O", 0.008, 0.3427, 0.7464], ["H", 0.3401, 0.5298, 0.3421], ["H", 0.5923, 0.8279, 0.3074], ["H", 0.8074, 0.864, 0.265], ["H", 0.2969, 0.8914, 0.1916], ["H", 0.825, 0.0731, 0.8199], ["H", 0.9568, 0.3793, 0.9071], ["H", 0.3204, 0.0047, 0.8706], ["H", 0.4111, 0.8885, 0.8825]]}, "structure_after_r2scan": {"lattice_angstrom": [[11.0, 0.0, 0.0], [-5.5, 9.526, 0.0], [0.0, 0.0, 25.464]], "sites_fractional": [["Mo", 0.1672, 0.7382, 0.0421], ["S", 0.833, 0.404, 0.9801], ["S", 0.8348, 0.4031, 0.1029], ["Mo", 0.3346, 0.0711, 0.0416], ["S", 0.0002, 0.7374, 0.9806], ["S", 0.0009, 0.7377, 0.1035], ["Mo", 0.168, 0.2375, 0.0414], ["S", 0.8341, 0.9031, 0.9805], ["S", 0.8349, 0.9045, 0.1033], ["Mo", 0.3355, 0.5709, 0.0414], ["S", 0.9999, 0.2352, 0.9803], ["S", 0.001, 0.2376, 0.1026], ["Mo", 0.5009, 0.9034, 0.0421], ["S", 0.1685, 0.573, 0.9801], ["S", 0.1676, 0.5701, 0.1025], ["Mo", 0.5014, 0.404, 0.0417], ["S", 0.1678, 0.0702, 0.9801], ["S", 0.1682, 0.0714, 0.1029], ["Mo", 0.6685, 0.737, 0.0423], ["S", 0.3352, 0.404, 0.98], ["S", 0.3344, 0.4041, 0.1027], ["Mo", 0.8336, 0.0699, 0.0417], ["S", 0.5039, 0.7377, 0.981], ["S", 0.5007, 0.7364, 0.1034], ["Mo", 0.6675, 0.2368, 0.0415], ["S", 0.3338, 0.9037, 0.9814], ["S", 0.3343, 0.9049, 0.103], ["Mo", 0.8346, 0.5705, 0.0421], ["S", 0.5013, 0.2376, 0.9802], ["S", 0.5014, 0.2374, 0.103], ["Mo", 0.0012, 0.9041, 0.0419], ["S", 0.6685, 0.571, 0.9805], ["S", 0.6677, 0.5698, 0.1034], ["Mo", 0.0003, 0.4035, 0.041], ["S", 0.6665, 0.0693, 0.9801], ["S", 0.6676, 0.0705, 0.1031], ["O", 0.4512, 0.0857, 0.7529], ["O", 0.8357, 0.5222, 0.5055], ["O", 0.7049, 0.0247, 0.3774], ["O", 0.3571, 0.4115, 0.4792], ["N", 0.3524, 0.4717, 0.3804], ["Hf", 0.3112, 0.7683, 0.5253], ["Hf", 0.5611, 0.0205, 0.5914], ["O", 0.0592, 0.2906, 0.6381], ["O", 0.4185, 0.707, 0.7425], ["O", 0.9904, 0.1047, 0.4179], ["O", 0.7914, 0.0494, 0.4913], ["N", 0.0077, 0.5738, 0.41], ["N", 0.3507, 0.4882, 0.607], ["Hf", 0.1655, 0.4907, 0.5985], ["N", 0.2609, 0.84, 0.7174], ["O", 0.5067, 0.7883, 0.3176], ["O", 0.5598, 0.9409, 0.7944], ["Hf", 0.4995, 0.8945, 0.3913], ["Hf", 0.8748, 0.2268, 0.6829], ["Hf", 0.2564, 0.0299, 0.7154], ["O", 0.3648, 0.9588, 0.5646], ["O", 0.1644, 0.552, 0.2922], ["N", 0.2984, 0.8334, 0.3526], ["O", 0.5678, 0.756, 0.4303], ["O", 0.117, 0.1159, 0.7084], ["Hf", 0.6795, 0.5359, 0.7945], ["O", 0.7633, 0.8168, 0.5725], ["O", 0.817, 0.0308, 0.7059], ["Hf", 0.853, 0.707, 0.5386], ["O", 0.6045, 0.6081, 0.5081], ["O", 0.0369, 0.3331, 0.3739], ["Hf", 0.4068, 0.1626, 0.448], ["O", 0.5827, 0.3204, 0.7989], ["Hf", 0.7892, 0.6272, 0.6643], ["O", 0.9647, 0.6488, 0.707], ["O", 0.3345, 0.4479, 0.7161], ["Hf", 0.4871, 0.7312, 0.8178], ["O", 0.0745, 0.115, 0.5265], ["Hf", 0.4531, 0.4133, 0.5536], ["O", 0.8889, 0.0177, 0.8114], ["O", 0.0461, 0.3179, 0.4782], ["Hf", 0.2459, 0.2858, 0.6649], ["O", 0.7253, 0.5978, 0.3943], ["O", 0.9266, 0.6115, 0.3091], ["O", 0.2094, 0.6939, 0.5961], ["O", 0.6339, 0.6788, 0.6719], ["O", 0.3883, 0.7777, 0.8782], ["N", 0.0873, 0.5727, 0.7916], ["Hf", 0.8553, 0.1831, 0.4129], ["O", 0.0148, 0.4144, 0.8749], ["O", 0.395, 0.2352, 0.6924], ["Hf", 0.1712, 0.7869, 0.4184], ["O", 0.8416, 0.7402, 0.7741], ["Hf", 0.1897, 0.3151, 0.423], ["O", 0.5899, 0.6333, 0.8288], ["Hf", 0.3158, 0.7442, 0.289], ["O", 0.7939, 0.0858, 0.6062], ["Hf", 0.4695, 0.9169, 0.7185], ["O", 0.7421, 0.2369, 0.7486], ["O", 0.3002, 0.5551, 0.8252], ["O", 0.0372, 0.8583, 0.394], ["Hf", 0.9966, 0.4809, 0.3392], ["Hf", 0.127, 0.7435, 0.6557], ["Hf", 0.7417, 0.8905, 0.6425], ["O", 0.8474, 0.53, 0.819], ["O", 0.2407, 0.1648, 0.4163], ["O", 0.1855, 0.9514, 0.6401], ["Hf", 0.5925, 0.2708, 0.7087], ["Hf", 0.574, 0.1329, 0.8205], ["Hf", 0.5207, 0.5425, 0.4295], ["O", 0.7848, 0.3418, 0.6556], ["N", 0.5328, 0.8486, 0.6498], ["O", 0.8881, 0.8458, 0.6743], ["Hf", 0.9375, 0.9532, 0.7474], ["O", 0.7609, 0.2198, 0.8522], ["Hf", 0.2305, 0.0398, 0.5618], ["Hf", 0.7678, 0.3961, 0.5782], ["O", 0.2297, 0.9732, 0.4732], ["O", 0.9269, 0.6429, 0.6058], ["Hf", 0.9385, 0.1798, 0.539], ["O", 0.1153, 0.7077, 0.4962], ["O", 0.6697, 0.4818, 0.7183], ["O", 0.5579, 0.3647, 0.4325], ["N", 0.6468, 0.4824, 0.5963], ["O", 0.288, 0.2275, 0.5976], ["O", 0.8498, 0.8219, 0.473], ["O", 0.6516, 0.2036, 0.557], ["O", 0.7929, 0.8175, 0.3052], ["Hf", 0.7623, 0.4306, 0.4211], ["O", 0.5015, 0.0673, 0.4203], ["O", 0.0404, 0.8762, 0.5433], ["Hf", 0.1738, 0.621, 0.8646], ["O", 0.528, 0.8556, 0.539], ["Hf", 0.2013, 0.5082, 0.7503], ["O", 0.795, 0.3333, 0.3619], ["O", 0.2189, 0.5535, 0.5216], ["Hf", 0.4409, 0.633, 0.6674], ["O", 0.5439, 0.0907, 0.6637], ["Hf", 0.8767, 0.7287, 0.3482], ["Hf", 0.8929, 0.3728, 0.804], ["Hf", 0.0462, 0.9866, 0.4588], ["O", 0.4254, 0.0372, 0.8742], ["O", 0.1904, 0.5709, 0.6761], ["O", 0.9617, 0.3877, 0.563], ["O", 0.1227, 0.7656, 0.8585], ["O", 0.1074, 0.9362, 0.7721], ["O", 0.3161, 0.8351, 0.2232], ["Hf", 0.6713, 0.8278, 0.4981], ["Hf", 0.0191, 0.4952, 0.4872], ["O", 0.4119, 0.2151, 0.5232], ["O", 0.8188, 0.3114, 0.4628], ["Hf", 0.0237, 0.723, 0.7862], ["O", 0.3518, 0.7952, 0.449], ["O", 0.0097, 0.3276, 0.7455], ["H", 0.3381, 0.4965, 0.3434], ["H", 0.5954, 0.7919, 0.3105], ["H", 0.83, 0.9121, 0.2929], ["H", 0.3051, 0.9104, 0.2099], ["H", 0.831, 0.0554, 0.8226], ["H", 0.9665, 0.3468, 0.9024], ["H", 0.3245, 0.9956, 0.8714], ["H", 0.4084, 0.876, 0.8819]]}, "definitions": "The barrier for holes is the channel's valence edge less the insulator's, and that for electrons is the insulator's conduction edge less the channel's. By our own rule, the glass's valence edge passes over one filled level for every 20 anions, which in oxides usually puts it 0.2 to 0.7 eV under the highest, and with nitrogen can put it further. Its conduction edge passes over up to as many empty levels that are spread over fewer than ten atoms.", "run_times": ["r²SCAN and HSE06 on the channel in our DFT code, 2 runs (3 to 12 atoms): 8 to 30 s each on 16 vCPUs (AMD EPYC, Intel Xeon).", "melt, quench and vibrations of the glass with PET-MAD, 6 runs (99 atoms): 1,754 to 2,446 s each on 4 vCPUs (AMD EPYC).", "r²SCAN relaxation of the glass in our DFT code, 6 runs (99 atoms): 129 to 827 s each on 16 vCPUs (AMD EPYC, Intel Xeon).", "levels of the glass in our DFT code, once with HSE06 and twice with dielectric-dependent PBE0, 6 runs (99 atoms): 423 to 873 s each on 16 vCPUs (AMD EPYC, Intel Xeon).", "melt and quench of the film with PET-MAD, 16 runs (122 atoms): 1,343 to 2,650 s each on 4 vCPUs (AMD EPYC).", "relaxation of the sheet on the film with PET-MAD and D3, 16 runs (158 atoms): 455 to 1,662 s each on 4 vCPUs (AMD EPYC).", "r²SCAN+rVV10 relaxation of the stack in our DFT code, 16 runs (158 atoms): 114 to 162 s each on 16 vCPUs (AMD EPYC)."]}